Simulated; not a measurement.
{"formula": "CrZrTaO6", "space_group": "P4_2nm", "property": "lattice thermal conductivity", "of": {"temperature_K": 300}, "method": {"name": "the phonons' Boltzmann equation with three-phonon, four-phonon and isotope scattering but none by spins, and wave-like tunnelling between branches, on forces from r²SCAN+U", "program": "The DFT code, phono3py 4.13 and FourPhonon 1.3, with our own scripts for the force constants", "known_error": "In our test of r²SCAN near 300 K on 44 crystals that are bonded in three dimensions, it lay typically 13% above single crystals' measured values and 50% above polycrystals', and one in ten was off by a factor of 2. None of those was a metal or a magnet, or held hydrogen."}, "notes": ["The crystal is taken as perfectly ordered, and any mixing of its elements on one kind of site, as in a solid solution, would usually lower the conductivity, and greatly if their masses differ widely.", "The conductivity is a mean over directions, for the perfect lattice as it is at 0 K, whether or not that survives to this temperature.", "The force constants were fitted to the forces in 40 randomly displaced supercells, with Born charges found by perturbation theory with PBEsol+U, on the crystal as relaxed in that, with a U of 2.8 eV on Cr.", "The strongest bonds set the cubic forces' share, which says little of a loosely held atom.", "The carriers' medians are weighted by the heat that each mode carries, and that of the free path needn't be the product of the other two. These medians follow whichever modes still carry the heat, so more scattering can raise them.", "Branches are counted from the lowest at each wavevector.", "The phonons' mesh has 405 wavevectors, and a listed mode's share of the heat is that of all its equivalent wavevectors together. The modes nearest Γ also stand for the longer waves that the mesh misses, so their shares, and those of the lowest frequencies, depend on the mesh.", "Tunnelling between branches is in the conductivity, and is left out of the shares of the heat and of the medians.", "The heat capacity and the diffusivity too are the vibrations' alone.", "Wavevectors q are in the reciprocal axes of the conventional cell.", "The values leave out spin–orbit coupling.", "The remaining notes are on the crystal's structure and ground state.", "In our tests on oxides, the gap in r²SCAN with a U missed measured ones by 0.5 eV on average, and was about as often too wide as too narrow.", "r²SCAN+U can choose the wrong magnetic order, or give one to a crystal that really has none."], "values": {"conductivity_W_per_m_K": 9.1, "conductivity_by_axis_W_per_m_K": {"a": 9.0, "b": 9.0, "c": 9.4}, "isotopically_pure_conductivity_W_per_m_K": 9.2, "conductivity_in_100_nm_grains_W_per_m_K": 5.5, "conductivity_by_axis_within_one_100_nm_grain_W_per_m_K": {"a": 5.6, "b": 5.6, "c": 5.1}, "frequency_below_which_heat_is_carried_in_100_nm_grains_cm-1": {"50%": 92, "90%": 265}, "percent_of_heat_by_the_lowest_three_branches_in_100_nm_grains": 45, "lattice_thermal_diffusivity_mm2_per_s": 3.4, "isochoric_heat_capacity_MJ_per_m3_K": 2.69, "heat_carriers": {"median_free_path_nm": 53, "median_speed_km_per_s": 3.4, "median_lifetime_ps": 11, "percent_of_heat_capacity_that_carries_half_the_heat": 0.51}, "frequency_below_which_heat_is_carried_cm-1": {"50%": 76, "90%": 203}, "percent_of_heat_by_frequency_cm-1": {"0 to 50": 32, "50 to 100": 39, "100 to 150": 13, "150 to 200": 5, "200 to 250": 3, "250 to 300": 3, "over 300": 4}, "percent_of_heat_by_branch": {"1": 23, "2": 17, "3": 19, "4": 6, "5": 15, "6": 2, "7 to 54": 17}, "modes_that_carry_the_most_heat": [{"branch": 1, "at": "q = (1/9, 0, 0)", "equivalent_wavevectors": 4, "frequency_cm-1": 30, "speed_km_per_s": 3.7, "lifetime_ps": 130, "percent_of_heat": 7.6}, {"branch": 5, "at": "q = (1/9, 0, 1/5)", "equivalent_wavevectors": 8, "frequency_cm-1": 77, "speed_km_per_s": 7.1, "lifetime_ps": 18, "percent_of_heat": 6.5}, {"branch": 3, "at": "q = (0, 0, 1/5)", "equivalent_wavevectors": 2, "frequency_cm-1": 59, "speed_km_per_s": 8.0, "lifetime_ps": 51, "percent_of_heat": 6.3}, {"branch": 3, "at": "q = (1/9, 0, 0)", "equivalent_wavevectors": 4, "frequency_cm-1": 50, "speed_km_per_s": 6.2, "lifetime_ps": 30, "percent_of_heat": 5.0}, {"branch": 1, "at": "q = (1/9, 0, 1/5)", "equivalent_wavevectors": 8, "frequency_cm-1": 39, "speed_km_per_s": 3.5, "lifetime_ps": 41, "percent_of_heat": 3.5}, {"branch": 2, "at": "q = (1/9, 0, 0)", "equivalent_wavevectors": 4, "frequency_cm-1": 44, "speed_km_per_s": 5.4, "lifetime_ps": 21, "percent_of_heat": 2.6}, {"branch": 2, "at": "q = (0, 0, 1/5)", "equivalent_wavevectors": 2, "frequency_cm-1": 27, "speed_km_per_s": 3.5, "lifetime_ps": 100, "percent_of_heat": 2.5}, {"branch": 1, "at": "q = (0, 0, 1/5)", "equivalent_wavevectors": 2, "frequency_cm-1": 27, "speed_km_per_s": 3.5, "lifetime_ps": 100, "percent_of_heat": 2.5}], "heat_capacity_weighted_anharmonic_linewidth_percent_of_frequency": 2.0, "cubic_forces_at_classical_thermal_displacements_percent_of_harmonic": 14, "four_phonon_percent_of_heat_carrying_phonons_scattering": 7, "tunnelling_percent_of_conductivity": 5}, "structure": {"cell": {"a": 4.723, "c": 9.304}, "sites": [["Cr", "2a", 0, 0, 0], ["Zr", "2a", 0, 0, 0.3306], ["Ta", "2a", 0, 0, 0.6658], ["O", "4c", 0.1876, 0.1876, 0.833], ["O", "4c", 0.1988, 0.1988, 0.5095], ["O", "4c", 0.2008, 0.2008, 0.161]], "relaxed_in": "r²SCAN+U (U = 1 eV on Cr)", "starting_structure": "a calculated one from the Alexandria database"}, "ground_state": {"method": "r²SCAN+U", "program": "dft", "energy_above_hull_meV_per_atom": 32, "magnetic_order": "antiferromagnetic"}, "notes_on_the_results": {"notes": ["The forces are those of the antiferromagnetic state that was calculated, at 0 K. Its spins then have less symmetry than the crystal, so the fit averages the force constants over their domains, and misses the harmonic forces by 1.1%. Heat that the spins carry is left out, and so is their scattering of phonons. That scattering would lower the lattice's part, above all where the spins are disordered. In our test at 300 K, MnF₂, MnO and MnTe, and NiO and Fe₂O₃ with a U, came out at 0.7 to 1.4 times their measured conductivities, but Cr₂O₃ at 3.4 times.", "The conductivity would be 7% higher without four-phonon scattering, and 1% lower in the relaxation-time approximation.", "Our own correction for the longest sound waves, which phono3py's mesh samples poorly, gives 17% of the conductivity.", "The grains' walls are taken to scatter every phonon. The conductivity in grains includes 0.50 W/(m K) of tunnelling, which was calculated again with the walls' scattering added to the modes' widths. The values by axis within one grain include tunnelling.", "Tunnelling isn't calculated again for the mean values without four-phonon scattering and with one isotope of each element, but is held at 0.50 W/(m K).", "By the fitted force constants, the lowest optical mode at Γ is 60 cm⁻¹, moving the atoms mostly perpendicular to c, with 58% of its kinetic energy on Ta and 39% on Zr; and the lowest mode of the waves that double the cell, at M, is 48 cm⁻¹, moving the atoms mostly perpendicular to c, with 47% of its kinetic energy on Ta and 45% on Zr. A mode can be low because its atoms are heavy, so these shares needn't show which atom is held most loosely.", "A separate calculation of its harmonic spectrum, by frozen waves, found no imaginary mode at its own wavevectors."]}, "run_times": {"this_property": ["Drawing of randomly displaced supercells: 3 s on 4 vCPUs (AMD EPYC).", "r²SCAN+U single point, 44 runs (spin-polarised): from 23 s (108 atoms, 3 k-points) to 92 s (180 atoms, 4 k-points) on 16 vCPUs (AMD EPYC), summing to 35 min.", "PBEsol+U single point (36 atoms, 24 k-points, spin-polarised): 31 s on 4 vCPUs (AMD EPYC).", "PBEsol+U single point (36 atoms, 90 k-points, spin-polarised): 24 s on 16 vCPUs (AMD EPYC).", "PBEsol+U relaxation (36 atoms, 24 k-points, spin-polarised, 6 steps): 18 s on 16 vCPUs (AMD EPYC).", "PBEsol+U single point with band energies, 3 runs (36 atoms, 90 k-points, spin-polarised): from 33 s (bands at 20 k-points) to 71 s (bands at 75 k-points) on 16 vCPUs (AMD EPYC), summing to 2.4 min.", "PBEsol+U DFPT permittivity and Born charges with their ground state (36 atoms, 32 k-points, further k-points of its own for the field's response, spin-polarised): 68 s on 16 vCPUs (AMD EPYC).", "phono3py and FourPhonon, phonon Boltzmann transport with three-phonon scattering and randomly sampled four-phonon processes, after a fit of force constants to given forces (18 atoms, 405 three-phonon q-points): 2.9 min on 16 vCPUs (AMD EPYC).", "Together these used 11 vCPU-hours."]}}